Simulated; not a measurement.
{"material": "amorphous Ti₃₉Si₃₇Hf₂₄ oxide", "family": "amorphous high-κ oxides", "design": {"base": "Ti", "second": "Hf", "second_percent": 24, "third": "Si", "third_percent": 37, "fourth": null, "fourth_percent": 0, "nitrogen": 0}, "nominal_atomic_percent": {"Hf": 8.0, "O": 66.67, "Si": 12.33, "Ti": 13.0}, "method": "One cell of this glass, which learned potentials quenched from the melt and DFT then relaxed. One cell's values scatter about the glass's. Springs kept the hot anions from pairing. So fast a quench leaves more disorder than a real glass has, and the composition may really crystallise or unmix. VASP then calculated the cells in r²SCAN+rVV10 at one k-point, without spin. A learned potential proposes how the ions follow a strain or a field, and directions in which it slides are pinned. That can leave one cell's modulus a fifth too high. The moduli are Voigt's averages, an upper bound. Neighbours are counted within 1.32 times the cation's usual distance to its three nearest anions, and their means are over the cations. The mean bond length averages each kind of bond's median. The formation energy is from the elements' crystals and molecules, with no correction. The electrons' responses are plain r²SCAN's. The spectrum is of independent electrons on a finer mesh, with the empty bands raised by HSE06's shift. Tauc's line is fitted where α is 30,000 to 200,000 per cm, and no gap is given where it ends well below the cells' lowest transitions. The index is at 633 nm, from ε∞ in a finite field, with that spectrum's dispersion.", "check_against_measurements": {"summary": "Against measurements on dense films and bulk glasses of oxides and oxynitrides, this method's mean error, and its root-mean-square error in a change, were: density 1% low and 5% (45 cases); Young's modulus 18% low and 21% (29 cases); index 1% high and 3% (34 cases); dielectric constant κ 3% low and 37% (76 cases); Tauc gap 13% low and 23% (31 cases, and 1 with no value). Over amorphous materials of all sorts, they were 1% high and 2% for 50 bond lengths, and 1% high and 13% for 53 coordination numbers. No formation energy or thermal conductivity was compared.", "properties": {"density": {"bar": "met", "least_change_taken_as_resolved": "12%"}, "Young's modulus": {"bar": "missed, with an error in a change of 21% (23% among films), against a bar of 11% and 64% for predicting no change", "least_change_taken_as_resolved": "26%"}, "refractive index": {"bar": "missed, with an error in a change of 4.1% among films, against a bar of 3.5% and 19% for predicting no change", "least_change_taken_as_resolved": "7%"}, "dielectric constant κ": {"bar": "missed, with an error in a change of 37% (45% among films), against a bar of 15% and 90% for predicting no change", "least_change_taken_as_resolved": "57%"}, "Tauc gap": {"bar": "missed, with an error in a change of 23%, against a bar of 9% and 39% for predicting no change", "least_change_taken_as_resolved": "26%"}, "mean bond length": {"bar": "missed, with an error in a change of 2.7% among films, against a bar of 2% and 22% for predicting no change", "least_change_taken_as_resolved": "4%"}, "mean coordination number": {"bar": "missed, with an error in a change of 13% (15% among films), against a bar of 10% and 69% for predicting no change", "least_change_taken_as_resolved": "17%"}}}, "atoms_in_the_cell": {"Hf": 8, "O": 66, "Si": 12, "Ti": 13}, "density_g_per_cm3": 4.338, "youngs_modulus_gpa": 63.864, "mean_coordination": 4.788, "mean_bond_length_angstrom": 1.858, "formation_energy_ev_per_atom": -3.248, "static_dielectric_constant": 11.564, "refractive_index": 1.898, "tauc_gap_ev": 4.738, "bulk_modulus_gpa": 61.621, "shear_modulus_gpa": 24.059, "electronic_dielectric_constant": 3.483, "hse06_gap_between_levels_at_gamma_ev": 4.61, "failures": [], "structure_from_the_learned_potential": {"cubic_cell_side_angstrom": 10.999, "positions_angstrom": {"Hf": [[6.6, 7.364, 4.92], [7.484, 1.028, 3.089], [3.999, 9.896, 2.97], [4.829, 5.19, 9.26], [0.731, 8.364, 5.466], [2.766, 7.847, 0.291], [4.445, 4.968, 5.762], [1.092, 4.443, 1.753]], "O": [[1.07, 6.468, 1.065], [2.157, 7.472, 6.788], [4.924, 8.847, 4.456], [7.023, 7.75, 0.466], [8.349, 7.942, 8.536], [7.37, 9.132, 5.226], [8.841, 1.017, 10.333], [10.061, 9.827, 9.597], [5.072, 6.237, 1.622], [0.445, 0.19, 2.824], [1.449, 2.37, 2.148], [6.319, 5.074, 5.103], [8.933, 10.229, 7.001], [0.472, 9.758, 7.012], [3.251, 1.459, 0.341], [9.575, 6.563, 10.517], [0.681, 3.961, 3.891], [1.14, 8.349, 10.333], [2.467, 0.832, 7.326], [8.319, 6.665, 5.63], [3.243, 7.785, 2.309], [5.283, 9.73, 1.407], [3.084, 5.905, 10.274], [1.159, 3.956, 10.835], [6.792, 10.35, 9.819], [7.87, 2.705, 1.737], [5.118, 7.156, 6.371], [2.534, 10.01, 1.387], [6.319, 6.352, 9.438], [1.253, 5.346, 8.535], [9.978, 9.393, 4.629], [0.412, 0.572, 0.046], [7.337, 5.221, 1.093], [8.406, 0.489, 4.734], [5.742, 4.092, 7.711], [4.845, 0.996, 6.143], [7.306, 1.703, 8.361], [10.408, 8.601, 1.766], [10.404, 7.393, 6.998], [6.495, 2.592, 4.154], [2.883, 5.054, 2.33], [3.227, 3.533, 9.301], [5.662, 0.355, 3.326], [1.972, 5.009, 5.945], [2.408, 9.112, 4.774], [8.005, 3.347, 6.179], [0.465, 1.406, 5.448], [4.337, 8.411, 10.254], [0.602, 6.642, 4.423], [8.55, 10.648, 2.097], [7.841, 3.993, 9.747], [4.0, 3.296, 4.887], [10.384, 4.956, 6.01], [4.526, 0.962, 8.816], [8.389, 4.4, 3.739], [10.069, 4.412, 1.681], [4.103, 9.757, 7.202], [3.246, 0.69, 3.666], [4.153, 6.246, 4.246], [10.817, 1.14, 8.526], [5.204, 3.898, 10.796], [6.3, 1.742, 10.776], [9.695, 2.225, 3.25], [7.064, 7.12, 3.031], [8.677, 5.363, 7.893], [3.649, 5.546, 7.616]], "Si": [[7.317, 3.84, 4.806], [9.408, 6.103, 6.62], [2.111, 5.937, 7.3], [7.304, 0.876, 9.778], [3.823, 6.289, 2.675], [6.661, 6.617, 1.581], [0.62, 5.131, 4.987], [2.093, 4.637, 9.774], [9.055, 3.57, 2.531], [4.023, 0.37, 7.389], [10.284, 0.425, 9.888], [8.612, 10.068, 5.426]], "Ti": [[5.896, 9.111, 10.888], [4.342, 2.146, 10.186], [6.995, 3.627, 0.266], [4.624, 1.619, 4.472], [3.888, 8.477, 5.941], [10.041, 9.982, 2.762], [9.739, 8.991, 8.023], [1.751, 0.663, 1.242], [10.843, 7.547, 0.325], [8.145, 6.386, 9.412], [7.452, 3.463, 7.9], [0.738, 0.575, 7.052], [0.439, 1.927, 3.705]]}}, "structure_relaxed_by_dft": {"cubic_cell_side_angstrom": 10.964, "positions_angstrom": {"Hf": [[6.58, 7.312, 4.915], [7.422, 1.011, 3.021], [3.96, 9.837, 2.974], [4.792, 5.231, 9.265], [0.745, 8.348, 5.418], [2.737, 7.914, 0.315], [4.41, 4.942, 5.778], [1.11, 4.432, 1.761]], "O": [[1.084, 6.466, 1.14], [2.146, 7.457, 6.743], [4.936, 8.806, 4.436], [7.05, 7.728, 0.443], [8.384, 7.931, 8.547], [7.342, 9.065, 5.337], [8.795, 1.057, 10.29], [10.05, 9.849, 9.572], [5.108, 6.233, 1.638], [0.425, 0.174, 2.793], [1.453, 2.355, 2.137], [6.268, 5.042, 5.061], [8.971, 10.24, 6.994], [0.523, 9.72, 6.997], [3.253, 1.455, 0.362], [9.554, 6.471, 10.545], [0.692, 3.93, 3.881], [1.077, 8.28, 10.296], [2.463, 0.859, 7.241], [8.293, 6.588, 5.606], [3.236, 7.741, 2.317], [5.234, 9.618, 1.383], [3.046, 5.902, 10.269], [1.139, 3.941, 10.812], [6.756, 10.318, 9.777], [7.834, 2.698, 1.718], [5.094, 7.12, 6.369], [2.513, 9.943, 1.343], [6.308, 6.365, 9.402], [1.22, 5.341, 8.51], [9.946, 9.326, 4.632], [0.412, 0.647, 0.037], [7.356, 5.214, 1.095], [8.385, 0.405, 4.623], [5.707, 4.118, 7.693], [4.853, 0.966, 6.093], [7.235, 1.71, 8.325], [10.374, 8.603, 1.796], [10.386, 7.373, 6.96], [6.481, 2.559, 4.134], [2.931, 4.993, 2.301], [3.213, 3.535, 9.276], [5.603, 0.333, 3.258], [1.988, 4.985, 5.934], [2.424, 9.088, 4.709], [7.983, 3.349, 6.167], [0.405, 1.365, 5.411], [4.314, 8.344, 10.18], [0.618, 6.61, 4.4], [8.487, 10.637, 1.983], [7.824, 3.973, 9.723], [3.973, 3.271, 4.877], [10.374, 4.92, 6.014], [4.495, 0.972, 8.78], [8.363, 4.378, 3.723], [10.054, 4.394, 1.677], [4.076, 9.719, 7.191], [3.199, 0.681, 3.634], [4.14, 6.222, 4.248], [10.792, 1.197, 8.487], [5.179, 3.909, 10.769], [6.256, 1.739, 10.757], [9.659, 2.2, 3.224], [7.113, 7.141, 3.027], [8.662, 5.358, 7.899], [3.622, 5.56, 7.625]], "Si": [[7.29, 3.822, 4.79], [9.39, 6.072, 6.611], [2.09, 5.934, 7.286], [7.255, 0.883, 9.743], [3.838, 6.252, 2.667], [6.694, 6.617, 1.587], [0.63, 5.102, 4.977], [2.067, 4.635, 9.752], [9.027, 3.554, 2.512], [4.012, 0.372, 7.348], [10.245, 0.484, 9.845], [8.593, 10.009, 5.436]], "Ti": [[5.87, 9.048, 10.822], [4.319, 2.16, 10.152], [6.963, 3.631, 0.264], [4.59, 1.612, 4.433], [3.888, 8.442, 5.918], [9.937, 9.982, 2.764], [9.767, 8.98, 8.015], [1.739, 0.666, 1.233], [10.792, 7.489, 0.381], [8.13, 6.381, 9.42], [7.41, 3.472, 7.883], [0.726, 0.577, 7.021], [0.435, 1.903, 3.684]]}}, "run_times": ["melt and quench on the learned potential PET-MAD-S 1.6, 6 runs (99 to 102 atoms): 3,396 to 4,796 s each on 4 vCPUs (Intel Xeon).", "r²SCAN+rVV10 relaxation in VASP, 6 runs (99 to 102 atoms): 335 to 1,222 s each on 16 vCPUs (Intel Xeon).", "r²SCAN response to a field in VASP, 4 runs (99 to 102 atoms): 822 to 1,012 s each on 16 vCPUs (Intel Xeon).", "r²SCAN+rVV10 force constants in VASP, 4 runs (99 to 102 atoms): 619 to 1,031 s each on 16 vCPUs (AMD EPYC, Intel Xeon).", "r²SCAN+rVV10 elastic constants in VASP, 5 runs (99 to 102 atoms): 996 to 2,788 s each on 16 vCPUs (AMD EPYC, Intel Xeon).", "HSE06 levels in VASP, 4 runs (99 to 102 atoms): 132 to 606 s each on 16 vCPUs (AMD EPYC, Intel Xeon).", "r²SCAN optical spectrum in VASP, 4 runs (99 to 102 atoms): 446 to 1,580 s each on 16 vCPUs (AMD EPYC, Intel Xeon).", "r²SCAN+rVV10 elastic constants in VASP, with no result: 1,642 s on 16 vCPUs (AMD EPYC)."]}